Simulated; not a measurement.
{"formula": "Ag3PTe4", "space_group": "Pmn2_1", "property": "Seebeck coefficient against doping and temperature", "of": {"carriers": "holes"}, "method": {"name": "Boltzmann equation at a constant relaxation time, on r²SCAN's bands with spin–orbit coupling and without rVV10", "program": "The DFT code and BoltzTraP2 26.3.1", "known_error": "In our tests on six undoped semimetals at 300 K, it had the wrong sign in four, and missed the measured coefficients by 9 to 177 μV/K. In later tests with the DFT code on ScAs and WSi₂, whose bands overlap by over 1 eV, it had the right signs, and missed their small coefficients by up to 7 μV/K. In our tests on 18 doped crystals with gaps under 1 eV in r²SCAN, it missed 76 measured coefficients by 24 μV/K in the median, and nine in ten by under 100. Our checks add no k-points between the lines that a note describes, so a value can occasionally be off by several times what they show, above all where many bands cross near an edge, as in a supercell."}, "notes": ["Each mass is that of one parabolic band with as many holes and the same conductivity or Seebeck coefficient. Those are of the holes alone, and count the undoped crystal's own among them.", "The values without an axis are for grains of all orientations side by side.", "While one sign of carrier conducts, the coefficient depends on how the relaxation time changes with energy, and not on its length. The second set of values has scattering in proportion to the density of states, which in doped crystals missed measurements by more, nearly always falling short, and sometimes had the wrong sign.", "Doping only moves the Fermi level in the static crystal's bands, which is crude at 10²¹ per cm³. Phonon drag and polarons are left out, and whether the crystal can be so doped or so heated isn't calculated.", "The remaining notes are on the crystal's structure and ground state.", "The ground state's two gaps alone don't show whether spin–orbit coupling has inverted the bands.", "r²SCAN+rVV10 puts Cu's and Ag's filled d levels too high, so such a compound's gap is typically 0.6 to 1.1 eV too narrow, and can close.", "With spin–orbit coupling a gap in r²SCAN+rVV10 is usually too narrow, unless the bands are inverted, so it needn't be nearer the real one than the gap without."], "caution": "Some of these results are doubtful; see the notes after them.", "structure": {"cell": {"a": 8.651, "b": 7.583, "c": 7.243}, "sites": [["Ag", "2a", 0, 0.1494, 0], ["Ag", "4b", 0.2335, 0.3052, 0.4507], ["P", "2a", 0, 0.819, 0.4723], ["Te", "2a", 0, 0.1173, 0.6102], ["Te", "2a", 0, 0.8065, 0.1286], ["Te", "4b", 0.2344, 0.6547, 0.5783]], "relaxed_in": "r²SCAN+rVV10", "starting_structure": "a calculated one from the Open Quantum Materials Database"}, "values": {"net_doping_per_cm3": [1e+18, 1e+19, 1e+20, 1e+21], "seebeck_coefficient_microvolt_per_K": {"300 K": [null, null, 66, 49], "600 K": [9, 146, 138, 81], "900 K": [9, 46, 172, 104]}, "seebeck_coefficient_with_scattering_by_density_of_states_microvolt_per_K": {"300 K": [null, null, 13, 5], "600 K": [null, null, null, -3], "900 K": [-46, null, null, -4]}, "seebeck_coefficient_by_axis_microvolt_per_K": {"a": {"300 K": [null, null, 55, 59], "600 K": [null, null, 129, 93], "900 K": [25, 60, 173, 114]}, "b": {"300 K": [null, null, 83, 30], "600 K": [-6, 149, 150, 52], "900 K": [39, 72, 173, 76]}, "c": {"300 K": [null, null, 83, 39], "600 K": [-89, 99, 155, 71], "900 K": [-66, -26, 164, 98]}}, "conductivity_over_relaxation_time_1e18_per_ohm_m_s": {"300 K": [null, null, 5.2, 28], "600 K": [0.73, 0.93, 4.6, 26], "900 K": [2.2, 2.2, 4.2, 24]}, "conductivity_over_relaxation_time_by_axis_1e18_per_ohm_m_s": {"a": {"300 K": [null, null, 9.4, 51], "600 K": [null, null, 8.3, 49], "900 K": [3.8, 3.9, 7.7, 46]}, "b": {"300 K": [0.066, null, 3.6, 17], "600 K": [0.48, 0.57, 3.2, 16], "900 K": [1.4, 1.4, 2.9, 14]}, "c": {"300 K": [null, null, 2.6, 15], "600 K": [0.41, 0.44, 2.3, 14], "900 K": [1.3, 1.3, 2.2, 13]}}, "undoped_seebeck_coefficient_microvolt_per_K": {"300 K": null, "600 K": -13, "900 K": 5}, "undoped_seebeck_coefficient_with_scattering_by_density_of_states_microvolt_per_K": {"300 K": null, "600 K": null, "900 K": -46}, "undoped_seebeck_coefficient_by_axis_microvolt_per_K": {"a": {"300 K": null, "600 K": null, "900 K": 21}, "b": {"300 K": null, "600 K": -28, "900 K": 35}, "c": {"300 K": -184, "600 K": -112, "900 K": -71}}, "undoped_conductivity_over_relaxation_time_1e18_per_ohm_m_s": {"300 K": null, "600 K": 0.73, "900 K": 2.2}, "undoped_conductivity_over_relaxation_time_by_axis_1e18_per_ohm_m_s": {"a": {"300 K": null, "600 K": null, "900 K": 3.8}, "b": {"300 K": null, "600 K": 0.48, "900 K": 1.4}, "c": {"300 K": 0.055, "600 K": 0.42, "900 K": 1.3}}, "undoped_carriers_of_each_sign_per_cm3": {"300 K": 2.7e+17, "600 K": 5.8e+18, "900 K": 2.7e+19}, "fermi_level_below_the_valence_band_top_eV": {"300 K": [-0.02, 0.04, 0.17, 0.4], "600 K": [-0.05, -0.01, 0.14, 0.38], "900 K": [-0.03, -0.02, 0.09, 0.36]}, "conductivity_mass_in_electron_masses": {"300 K": [null, null, 0.54, 1.0], "600 K": [0.44, 0.46, 0.62, 1.1], "900 K": [0.65, 0.65, 0.74, 1.2]}, "seebeck_mass_in_electron_masses": {"300 K": [null, null, 0.49, 1.7], "600 K": [0.44, 0.46, 0.6, 1.4], "900 K": [0.65, 0.66, 0.76, 1.3]}, "highest_power_factor_over_relaxation_time_1e10_W_per_m_K2_s": {"300 K": null, "600 K": 17, "900 K": 27}, "doping_at_that_power_factor_per_cm3": {"300 K": null, "600 K": 9e+20, "900 K": 8e+20}, "seebeck_coefficient_at_that_power_factor_microvolt_per_K": {"300 K": null, "600 K": 83, "900 K": 113}, "with_a_coefficient_of_at_least_100_microvolt_per_K": {"highest_power_factor_over_relaxation_time_1e10_W_per_m_K2_s": {"300 K": null, "600 K": 14}, "doping_at_that_power_factor_per_cm3": {"300 K": null, "600 K": 4e+20}, "seebeck_coefficient_at_that_power_factor_microvolt_per_K": {"300 K": null, "600 K": 101}}, "gap_of_these_bands_eV": 0.08}, "ground_state": {"method": "r²SCAN+rVV10", "program": "dft", "energy_above_hull_meV_per_atom": 83, "magnetic_order": "none"}, "notes_on_the_results": {"notes": ["The undoped crystal's own electrons and holes change the coefficient by 10 μV/K or more up to 10¹⁸ per cm³ at 300 K, up to 10¹⁹ at 600 K and up to 10²⁰ at 900 K, and the second set's often at heavier doping and lower temperature too. Those values hang on the gap, and on giving electrons and holes the same relaxation time. r²SCAN usually makes a gap too narrow. HSE06 gives these bands a gap of 0.52 eV.", "The bands have a gap of 0.08 eV, against a gap of 0.18 eV without spin–orbit coupling. A narrow gap or an overlap can change much with the method, and these results with it.", "Within 0.3 eV of their top, the valence bands have maxima at Γ (one valley) and at Γ (one valley, 0.26 eV lower).", "The sums count the calculated bands' states within 1.2 eV of the band edges, with BoltzTraP2's limit on the Fermi function's argument (fd._FD_XMAX) set to 60. For the second set, our script finds the mean squared velocity at each energy in bins of 0.005 meV, on up to eight randomly shifted k-meshes.", "BoltzTraP2 interpolated the bands from 650 k-points that symmetry leaves distinct, and misses further points near the edges by about 2 meV. The crystal's lattice planes lie up to 8.7 Å apart, so each k-point near a band edge was put on a line of 12 across the zone, at right angles to those planes. As a check, the sums were repeated with lines of half as many, and with a Fourier series that is smoother from one line to the next, and on a coarser mesh of the interpolated bands, each time with other random shifts. That changes the given tables of Seebeck coefficients and conductivities by 5% or less, with a coefficient's size taken as at least 86 μV/K and at most 500. Any that it changes by over 5%, or doesn't give, is null, as is an axis's coefficient wherever its conductivity is. So is any mass or power factor that rests on one, or itself changes by over 10%, or whose best doping isn't settled.", "The undoped values hang on the gap, and the coefficient above all on the assumption that electrons and holes have the same relaxation time. At 900 K the two sets disagree even in its sign, so the bands alone don't settle it.", "The highest power factor is sought among the dopings of 10¹⁷ to 10²¹ per cm³ that give the coefficient the carriers' own sign, and leave the Fermi level within 0.5 eV of the gap. At 600 K its coefficient is under 100 μV/K in size, so the carriers' own conduction of heat would leave a poor thermoelectric."]}, "run_times": {"this_property": ["r²SCAN single point, 2 runs (16 atoms): 11 s (24 k-points) and 36 s (96 k-points) on 4 vCPUs (AMD EPYC).", "r²SCAN single point with band energies, 4 runs (16 atoms, 48 k-points): from 21 s (bands at 1 k-point) to 2.2 min (bands at 74 k-points) on 4 vCPUs, summing to 3.8 min.", "r²SCAN+SOC single point with band energies (16 atoms, 48 k-points, bands at 26 k-points): 3.4 min on 4 vCPUs (Intel Xeon).", "r²SCAN+SOC single point with band energies, 3 runs (16 atoms, 48 k-points): from 35 s (bands at 21 k-points) to 83 s (bands at 88 k-points) on 16 vCPUs (AMD EPYC), summing to 2.8 min.", "r²SCAN+SOC single point with band energies, 4 runs (16 atoms, 48 k-points): from 3.0 min (bands at 128 k-points) to 5.2 min (bands at 127 k-points) on 16 vCPUs (Intel Xeon), summing to 17 min.", "BoltzTraP2, band interpolation and Boltzmann transport, 4 runs (16 atoms, 16 bands): from 15 s to 44 s (both of those: 650 irreducible k-points) on 4 vCPUs (Intel Xeon), summing to 2.0 min.", "BoltzTraP2, band interpolation and search for valleys (16 atoms, 16 bands, 147 irreducible k-points): 8 s on 4 vCPUs (AMD EPYC).", "Together these used 5.8 vCPU-hours."]}}